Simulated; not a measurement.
{"formula": "CsRb2Tl3Br6", "space_group": "C2/m", "property": "band gap", "method": {"name": "HSE06, without phonons or spin–orbit coupling, but for the values that name the coupling", "program": "dft", "known_error": "In our tests on ten halides of Tl or Pb, HSE06 without spin–orbit coupling missed the measured gap by 0.3 eV on average, either way."}, "notes": ["The change that spin–orbit coupling makes to the gap is from HSE06 made self-consistent with it.", "In our tests on five halides of Tl or Pb, HSE06's gap with the coupling was 0.4 to 1.0 eV narrower than the measured one.", "Coordinates of k are in the reciprocal axes of the conventional cell."], "values": {"band_gap_eV": 3.97, "gap_type": "indirect", "valence_top_at": "zone-boundary point k = (0.5, 0.5, −0.5)", "conduction_bottom_at": "zone-boundary point k = (1, 0, −0.5)", "least_direct_gap_eV": 4.1, "least_direct_gap_at": "zone-boundary point k = (1, 0, −0.5)", "band_gap_with_spin_orbit_eV": 3.77, "least_direct_gap_with_spin_orbit_eV": 3.88}, "structure": {"cell": {"a": 20.854, "b": 4.802, "c": 9.601, "beta": 102.55}, "sites": [["Cs", "2a", 0, 0, 0], ["Rb", "4i", 0.3321, 0, 0.6604], ["Tl", "2c", 0, 0, 0.5], ["Tl", "4i", 0.3343, 0, 0.1649], ["Br", "4i", 0.1654, 0, 0.5929], ["Br", "4i", 0.1745, 0, 0.0882], ["Br", "4i", 0.4989, 0, 0.7329]], "relaxed_in": "r²SCAN+rVV10", "starting_structure": "a calculated one from the Alexandria database"}, "ground_state": {"method": "r²SCAN+rVV10", "program": "dft", "energy_above_hull_meV_per_atom": 34, "band_gap_eV": 3.44, "band_gap_with_spin_orbit_eV": 3.23, "magnetic_order": "none"}, "run_times": {"this_property": ["HSE06 single point with band energies, 2 runs (12 atoms): 19 s (15 k-points, bands at 7 k-points) and 19 s (10 k-points, bands at 1 k-point) on 16 vCPUs (Intel Xeon).", "HSE06+SOC single point with band energies (12 atoms, 10 k-points, bands at 1 k-point): 28 s on 16 vCPUs (AMD EPYC).", "Together these used 18 vCPU-minutes."]}}